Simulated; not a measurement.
{"formula": "ScCuAg", "space_group": "P4/mmm", "property": "optical response and colour of a metal", "method": {"name": "r²SCAN", "program": "dft", "known_error": "In our tests on 21 metals, its reflectance near 633 nm missed the measured one by 4 percentage points in the median, but by 19 to 28 in copper, TiN and AuAl₂, and in an earlier test by 38 in VN."}, "notes": ["The spectrum is that of independent particles, without local fields or spin–orbit coupling. The free electrons' damping isn't calculated, but taken as 0.1 eV. The transitions between bands are smeared by 0.1 eV, and their lifetimes, which would smooth peaks and dips, are left out.", "A reflectance is a flat surface's at normal incidence, and the colour is that of its mirror reflection in daylight. They and ε are means over polarisations. The film is free-standing and has that mean ε, and the sunlight is AM1.5G. The sphere is far smaller than the wavelength, and a value for a range is a mean over photon energy. The dip is the lowest clear local minimum from 390 to 750 nm, and its place is only rough.", "r²SCAN puts the filled d bands of Cu and Ag too high, so any transitions from them begin too low, in a true metal by some tenths of an eV.", "The lowest plasmon is taken as the first energy at which ε₁ rises through zero with an ε₂ under 2, or under 5 if that zero is sharp. The strongest peak of energy loss can lie far higher. Over 8 eV ε₁ often grazes zero, so the plasmon can be many eV wide, and another zero could have counted. Its energy hasn't been tested against measurement."], "values": {"unscreened_plasma_energy_of_free_electrons_eV": 4.32, "least_unscreened_plasma_energy_over_polarisations_eV": 3.55, "polarisation_of_plasmon_and_onset": "across c", "lowest_plasmon_eV": 11.06, "interband_onset_eV": null, "reflectance_percent": {"450 nm": 45, "550 nm": 49, "633 nm": 45, "650 nm": 45}, "permittivity_at_633_nm": {"ε1": 5.2, "ε2": 16}, "dip_in_reflectance": {"wavelength_nm": 700, "reflectance_percent": 45}, "interband_ε2": {"0.5 eV": 15, "0.75 eV": 12, "1 eV": 16, "1.25 eV": 21, "1.5 eV": 15, "2 eV": 16, "3 eV": 9.4, "5 eV": 8.0}, "colour_CIELAB": {"L*": 76, "a*": -8, "b*": 2, "C*": 8}, "sunlight_absorbed_by_an_opaque_piece_percent": 49, "daylight_through_a_10_nm_film_percent": 25, "width_of_hyperbolic_range_eV": 0.0, "absorption_of_a_small_sphere_in_water_um2_per_um3": {"400 to 700 nm": 18, "700 to 1350 nm": 7.4}, "mean_interband_ε2_from_800_to_2500_nm": 15}, "structure": {"cell": {"a": 3.406, "c": 8.655}, "sites": [["Sc", "1a", 0, 0, 0], ["Sc", "1d", 0.5, 0.5, 0.5], ["Cu", "2g", 0, 0, 0.3412], ["Ag", "2h", 0.5, 0.5, 0.1784]], "relaxed_in": "r²SCAN", "starting_structure": "a calculated one from the Open Quantum Materials Database"}, "ground_state": {"method": "r²SCAN", "program": "dft", "energy_above_hull_meV_per_atom": 29, "magnetic_order": "none"}, "notes_on_the_results": {"notes": ["The free electrons' plasma energy is 4.32 eV (4.7 across c and 3.5 along c). The plasmon is given for light polarised across c, where the crystal conducts best. That polarisation's ε₁ first rises through zero at 0.97 eV, but with an ε₂ of 18 that is too damped to count as a plasmon. The lowest zero that is sharp, or has little loss, is the plasmon at 11.06 eV. By axis, the lowest plasmons are: none under 8 eV (a zero at 0.97 eV is too damped) across c and 6.25 eV (a zero at 0.88 eV is too damped) along c.", "Up to 8 eV, the mean ε₂ of the transitions between bands has local peaks of 21 at 1.2 eV, 20 at 2.3 eV and 15 at 4.2 eV. For light polarised across c, the ε₂ of the transitions between bands is already over 1 at 0.3 eV, the lowest energy that is looked at, so no onset is given. A clear window, in which it stays under 1 just above the plasmon, is looked for only where the plasmon lies under 5 eV.", "At 633 nm, by axis, ε is 5.1 + 13i across c and 5.5 + 24i along c. Depending on the polarisation, it reflects 41% across c and 53% along c, a contrast of 12 points.", "Between 0.5 and 5 eV, a small sphere of it in water absorbs with its most prominent peak at 2.81 eV, where its cross-section for each volume is 30 μm² per μm³ and ε is −2.8 + 7.3i for the polarisation that absorbs most. By 5 eV that cross-section has risen further, to 66. The sphere's plasmon needs ε₁ near −3.5 and a small ε₂.", "From 6.25 eV to 6.99 eV, ε₁ is negative for one polarisation and positive for another, and that is the widest of several such stretches. But to count as hyperbolic it has to be larger in size than ε₂ in both, and no such range is 0.05 eV wide. Within that stretch it comes nearest at 6.40 eV, where ε is −2.3 + 5.0i across c and 1.2 + 4.2i along c."]}, "run_times": {"this_property": ["r²SCAN single point with independent-particle optics (6 atoms, 588 k-points, 147-point k-mesh for the optics, 91 bands, k·p interpolation between the k-points): 46 s on 4 vCPUs (Intel Xeon)."]}}